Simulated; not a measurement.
{"formula": "ZnS", "space_group": "P6_3mc", "property": "band gap", "method": {"name": "HSE06, without phonons or spin–orbit coupling, but for the values that name the coupling", "program": "dft", "known_error": "In our tests on 150 semiconductors to which it gave 1 to 4 eV, HSE06 missed the measured gap by 0.3 eV on average, and was up to about 1 eV too narrow in ionic ones."}, "values": {"band_gap_eV": 3.39, "gap_type": "direct", "valence_top_at": "Γ", "conduction_bottom_at": "Γ", "least_direct_gap_eV": 3.39, "band_gap_with_spin_orbit_eV": 3.37}, "measured": ["Measured on ZnS (phase not stated): band gap 3.66 eV (300 K).", "Measured on ZnS (zincblende, F-43m): band gap 3.68 eV (300 K).", "Measured on ZnS (β, zincblende, F-43m): band gap 3.84 eV.", "Measured on ZnS (β, F-43m): band gap 3.6 eV (0 K).", "Measured on ZnS (phase not stated): band gap 3.8 eV (direct)."], "structure": {"cell": {"a": 3.81, "c": 31.135}, "sites": [["Zn", "2a", 0, 0, 0], ["Zn", "2a", 0, 0, 0.2002], ["Zn", "2b", "1/3", "2/3", 0.1001], ["Zn", "2b", "1/3", "2/3", 0.4001], ["Zn", "2b", "1/3", "2/3", 0.8001], ["S", "2a", 0, 0, 0.075], ["S", "2a", 0, 0, 0.2751], ["S", "2b", "1/3", "2/3", 0.1752], ["S", "2b", "1/3", "2/3", 0.475], ["S", "2b", "1/3", "2/3", 0.8751]], "relaxed_in": "r²SCAN", "starting_structure": "a measured one from the Crystallography Open Database"}, "ground_state": {"method": "r²SCAN", "program": "dft", "energy_above_hull_meV_per_atom": 0, "band_gap_eV": 2.72, "magnetic_order": "none"}, "notes_on_the_results": {"notes": ["The gap with spin–orbit coupling is HSE06's, less the 0.02 eV that the coupling takes from the gap in r²SCAN on this structure."]}, "run_times": {"this_property": ["HSE06 single point (20 atoms, 36 k-points): 64 s on 16 vCPUs (AMD EPYC).", "r²SCAN+SOC single point with band energies (20 atoms, 36 k-points, with a search for the band edges over many further k-points): 4.7 min on 16 vCPUs (AMD EPYC).", "Together these used 92 vCPU-minutes.", "Of these, the runs added for a study of the band edges with spin–orbit coupling (methods run: r²SCAN+SOC) used 75 vCPU-minutes.", "A calculation may also rest on runs that weren't added for it."]}}